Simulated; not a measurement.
{"formula": "Sr3Ni4Zn2", "space_group": "C2/m", "property": "electric field gradients and quadrupole couplings", "method": {"name": "r²SCAN", "program": "our DFT code", "known_error": "In our tests on 74 crystals, 83 quadrupole couplings of various elements lay typically 10% from the measured ones, and within 25% four times in five, though small ones can be far off."}, "notes": ["The gradients are for atoms at rest. Vzz is the tensor's principal value of largest size. A coupling is the size of eQVzz/h, for the isotope's tabulated quadrupole moment Q (Stone, IAEA, INDC(NDS)-0833, 2021). A site's number counts its element's sites in the structure's order."], "caution": "Some of these results are doubtful; see the notes after them.", "structure": {"cell": {"a": 10.774, "b": 4.201, "c": 8.376, "beta": 103}, "sites": [["Sr", "2a", 0, 0, 0], ["Sr", "4i", 0.3783, 0, 0.6197], ["Ni", "4i", 0.0932, 0, 0.6477], ["Ni", "4i", 0.2467, 0, 0.9176], ["Zn", "4i", 0.3225, 0, 0.2152]], "relaxed_in": "r²SCAN", "starting_structure": "a calculated one from the Alexandria database"}, "values": {"sites": {"Sr1": {"Vzz_1e21_V_per_m2": -10.1, "asymmetry": 0.22, "isotope": "87Sr", "quadrupole_coupling_size_MHz": 74.7, "highest_NQR_line_MHz": 12.4}, "Sr2": {"Vzz_1e21_V_per_m2": -5.91, "asymmetry": 0.69, "isotope": "87Sr", "quadrupole_coupling_size_MHz": 43.6, "highest_NQR_line_MHz": 6.98}, "Ni1": {"Vzz_1e21_V_per_m2": -2.4, "asymmetry": 0.97, "isotope": "61Ni", "quadrupole_coupling_size_MHz": 9.42, "highest_NQR_line_MHz": 5.4}, "Ni2": {"Vzz_1e21_V_per_m2": 2.23, "asymmetry": 0.64, "isotope": "61Ni", "quadrupole_coupling_size_MHz": 8.74, "highest_NQR_line_MHz": 4.65}, "Zn": {"Vzz_1e21_V_per_m2": 7.24, "asymmetry": 0.57, "Vzz_axis": "at 87° to its shortest bond (to Ni)", "isotope": "67Zn", "quadrupole_coupling_size_MHz": 21.4, "highest_NQR_line_MHz": 6.07}}}, "ground_state": {"method": "r²SCAN", "program": "our DFT code", "energy_above_hull_meV_per_atom": 33, "magnetic_order": "none"}, "notes_on_the_results": {"notes": ["The gradient at Ni1 and Ni2 is less sure than the known error says. In our repeats of gradients over 0.3 × 10²¹ V/m² that passed our other checks, our DFT code's and VASP's sizes differed by over a quarter at 17 of 48 sites of Ni and 12 of 44 of Ir, against 4% of all others.", "At Sr1, Sr2, Ni1 and Ni2, a coarser mesh of k-points may change the gradient by up to a quarter, or by 0.04 × 10²¹ V/m² where it is small.", "Where the asymmetry is near 1, Vzz's sign and axis say little."]}, "run_times": {"this_property": ["Our DFT code, r²SCAN single point with electric field gradients, 2 runs (9 atoms): 30 s (1,176 k-points) and 46 s (2,430 k-points) on 16 vCPUs (AMD EPYC)."]}}